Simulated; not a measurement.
{"formula": "BaCr2(SeO3)4", "space_group": "P-1", "property": "magnetic ground state among collinear orders", "method": {"name": "r²SCAN+U (U = 1 eV on Cr)", "program": "dft", "known_error": "On oxides and halides with a U in our tests, it told rightly whether a magnet has a net moment or is an antiferromagnet in 158 of 184, missed measured ordered moments by 0.3 μB on average, and gave an order to 10 of 11 that really have none. Its competing phases and elements may have used any of our builds. Put on one zero, their energies agreed within 0.13 meV per atom in nine of ten, but about one magnetic run in fifty ended in another state."}, "notes": ["The moments are spins alone, and a site's is that within a sphere whose radius is about 0.4 of its atom's shortest bond.", "A label such as Cr1 counts that element's sites, in the structure's order.", "In our tests on oxides, the gap in r²SCAN with a U missed measured ones by 0.5 eV on average, and was about as often too wide as too narrow."], "caution": "Some of these results are doubtful; see the notes after them.", "values": {"magnetic_order": "antiferromagnetic", "kind_of_order_is_decided_in_this_method": true, "net_moment_μB_per_formula_unit": 0.0, "site_moments_μB": {"Cr1": [2.43, -2.43], "Cr2": [2.43, -2.43]}, "list_of_orders": [{"order": "the ground state's order (spins opposed in all of the Cr1–Cr1 pairs at 5.22 Å, all of the Cr1–Cr2 pairs at 5.47 Å, none at 5.85 Å and none of the Cr1–Cr1 pairs at 6.83 Å)", "energy_meV_per_magnetic_atom": -1.7}, {"order": "spins opposed in all of the Cr1–Cr1 pairs at 5.22 Å, all of the Cr1–Cr2 pairs at 5.47 Å, all at 5.85 Å and all of the Cr1–Cr1 pairs at 6.83 Å", "energy_meV_per_magnetic_atom": -1.1}, {"order": "spins opposed in all of the Cr1–Cr1 pairs at 5.22 Å, half of the Cr1–Cr2 pairs at 5.47 Å, half at 5.85 Å and all of the Cr1–Cr1 pairs at 6.83 Å", "energy_meV_per_magnetic_atom": -0.7}, {"order": "parallel spins", "energy_meV_per_magnetic_atom": 0}]}, "structure": {"cell": {"a": 5.223, "b": 6.826, "c": 7.732, "alpha": 85.4, "beta": 90.07, "gamma": 85.8}, "sites": [["Ba", "1a", 0, 0, 0], ["Cr", "1b", 0, 0, 0.5], ["Cr", "1e", 0.5, 0.5, 0], ["Se", "2i", 0.0074, 0.449, 0.2567], ["Se", "2i", 0.4812, 0.2076, 0.6691], ["O", "2i", 0.0262, 0.7119, 0.569], ["O", "2i", 0.1708, 0.6404, 0.9046], ["O", "2i", 0.2363, 0.9339, 0.31], ["O", "2i", 0.2741, 0.0274, 0.6701], ["O", "2i", 0.3124, 0.3809, 0.1982], ["O", "2i", 0.4464, 0.2519, 0.8842]], "relaxed_in": "r²SCAN+U (U = 1 eV on Cr)", "starting_structure": "a guess, made by putting other elements into another crystal's structure, and relaxing or resizing it with learned potentials"}, "ground_state": {"method": "r²SCAN+U", "program": "dft", "energy_above_hull_meV_per_atom": 0}, "notes_on_the_results": {"notes": ["By their coarse meshes of k-points, the list's energies can be several meV off.", "Spins are opposed in all of the Cr1–Cr1 pairs at 5.22 Å and in all of the Cr2–Cr2 pairs at 5.22 Å. The spins form alternating (101) layers, 4.3 Å apart.", "This is the lowest state found from 13 collinear starts. The list's distances and energies, per Cr, are from rougher runs with fewer k-points, on the structure relaxed from parallel spins. With the full k-points, and relaxed only where that promised a gain, this state lies 1.7 meV per Cr below parallel spins. Relaxing this order promised next to no gain, so its structure is the one to which the parallel start relaxed. The list leaves out further states, from −0.6 up."]}}